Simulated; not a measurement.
{"formula": "CaCO3", "space_group": "R-3c", "property": "relaxed structure and ground state", "method": {"name": "MS2", "program": "VASP 6.6.1", "in_general": "The crystal is relaxed with density functional theory in VASP, a plane-wave PAW code, using MS2, a meta-GGA functional, with spin. DFT starts from a learned potential's guess (PET-MAD or PET-OMat) where that lies near the starting structure, and from the starting structure too where the guess goes far. A few collinear magnetic orders are tried wherever a moment survives, and the relaxation keeps the starting symmetry unless such an order lowers it. All this is at 0 K, for perfectly ordered crystals, without zero-point energy, spin–orbit coupling, a Hubbard U or long-range dispersion forces. VASP gives the energies, forces and stresses, and our own optimiser moves the atoms and the cell, with the stress corrected for the finite cutoff. In our tests, runs on one structure settled in states up to 0.17 eV per atom apart, and volumes were up to 8% too small."}, "structure": {"cell": {"a": 5.004, "c": 17.061}, "sites": [["Ca", "6b", 0, 0, 0], ["C", "6a", 0, 0, 0.25], ["O", "18e", 0.2572, 0, 0.25]], "relaxed_in": "MS2", "starting_structure": "a measured one from the Crystallography Open Database", "before_relaxation": {"space_group": "R-3c", "cell": {"a": 4.988, "c": 17.061}, "sites": [["Ca", "6b", 0, 0, 0], ["C", "6a", 0, 0, 0.25], ["O", "18e", 0.2567, 0, 0.25]]}}, "values": {"volume_Å3_per_atom": 12.33, "density_g_per_cm3": 2.69, "formation_energy_eV_per_atom": -2.3, "band_gap_eV": 5.66, "least_direct_gap_eV": 5.84, "magnetic_order": "none"}, "measured": ["Measured at 297 K: a = 4.988 Å and c = 17.061 Å (Markgraf and Reeder, American Mineralogist 70, 590, 1985; COD 9000965). The relaxed volume is 0.6% larger. In the measured cell, the relaxed fractional coordinates put every atom within 0.01 Å of its measured place."], "notes_on_the_results": {"notes": ["Relaxed CaCO₃: space group R-3c, 10 atoms in the primitive cell, 12.33 Å³ per atom, 2.69 g/cm³", "Neighbours: Ca has 6 O at 2.36 Å [CaO₆ octahedron]. C has 3 O at 1.29 Å. O has 1 C at 1.29 Å and 2 Ca at 2.36 Å.", "Formation energy: −2.300 eV per atom, from fcc Ca (space group Fm-3m), graphite (space group P6_3/mmc) and O₂ molecules.", "Magnetism: no moments survive from a start with parallel spins.", "Band gap (MS2): 5.66 eV, indirect, from the zone-boundary point k = (0, 0.5, 1) to a point near k = (0, 0, 0.96). The least direct gap is 5.84 eV, at the zone-boundary point k = (0, 0.5, 1). Here k is in the reciprocal axes of the conventional cell."]}, "run_times": {"this_calculation": ["VASP, MS2 single point, 2 runs (10 atoms): 2.1 min (50 k-points, spin-polarised, light settings) and 2.4 min (196 k-points) on 4 vCPUs (AMD EPYC).", "The learned potential PET-OMat, finite-difference Hessian to precondition DFT's relaxation (10 atoms): 10 s on 4 vCPUs (Intel Xeon).", "VASP, MS2 relaxation (10 atoms, 50 k-points, 3 steps): 3.3 min on 4 vCPUs (AMD EPYC).", "VASP, MS2 single point with band energies (10 atoms, 108 k-points, bands at 79 k-points): 7.6 min on 4 vCPUs (AMD EPYC).", "Together these used 62 vCPU-minutes."]}}